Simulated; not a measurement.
{"formula": "Sr4SbAs2", "space_group": "I-42d", "property": "Mössbauer parameters", "of": {"nucleus": "121Sb"}, "method": {"name": "r²SCAN+rVV10", "program": "dft", "known_error": "In our tests its isomer shifts missed 16 measured ones by 0.5 mm/s on average, and its quadrupole couplings missed 83 measured ones of various elements, three of them Sb's, by 10% in the median."}, "notes": ["The parameters are for atoms at rest. Velocities are for the γ ray of 37.13 keV. The coupling is eQVzz, for the ground level's tabulated quadrupole moment Q of −543 mb (Stone, IAEA, INDC(NDS)-0833, 2021).", "The isomer shift is against InSb, from the density at the nucleus by a straight line that is fitted to the measured shifts of 16 sites. In our tests that line put InSb itself at +0.47 mm/s, and not at zero. How well it ranks similar crystals hasn't been tested.", "Spin–orbit coupling is left out, which can move the gradients at and beside Sb. In our tests it moved some heavy elements' by next to nothing, and Bi's in Bi₂Se₃ by over half."], "values": {"sites": {"Sb": {"isomer_shift_mm_per_s": 0.99, "quadrupole_coupling_mm_per_s": -2.19, "Vzz_1e21_V_per_m2": 4.98, "asymmetry": 0, "Vzz_axis": "along c"}}}, "structure": {"cell": {"a": 9.634, "c": 9.531}, "sites": [["Sr", "16e", 0.0726, 0.1742, 0.311], ["Sb", "4a", 0, 0, 0], ["As", "8d", 0.374, 0.25, 0.125]], "relaxed_in": "r²SCAN+rVV10", "starting_structure": "a calculated one from the Alexandria database"}, "ground_state": {"method": "r²SCAN+rVV10", "program": "dft", "energy_above_hull_meV_per_atom": 56, "magnetic_order": "none"}, "notes_on_the_results": {"notes": ["By Löwdin's projections, Sb's valence shell holds 1.45 s and 3.87 p electrons, of which the p orbital along the axis of Vzz holds 1.27 electrons, and the two across it 1.30 each on average. These counts move charge from anions to cations, so they compare only between sites with like neighbours, and to about 0.03 electron. In our tests an imbalance of under 0.2 electron followed the gradient poorly. In a few test crystals an s electron was worth about −19 mm/s of shift, and a p electron +1."]}, "run_times": {"this_property": ["r²SCAN+rVV10 single point with electric field gradients, 2 runs (14 atoms): 20 s (6×6×6 k-mesh) and 28 s (8×8×8 k-mesh) on 16 vCPUs (AMD EPYC).", "r²SCAN+rVV10 single point (14 atoms, 6×6×6 k-mesh): 27 s on 16 vCPUs (AMD EPYC).", "Together these used 20 vCPU-minutes."]}}